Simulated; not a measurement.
{"formula": "LiSrGaN2", "space_group": "C2/m", "property": "phonon spectrum", "method": {"name": "harmonic phonons by finite displacements in r²SCAN", "program": "The DFT code for the forces and phonopy 4.13 for the interpolation, with our own scripts for the force constants and sums", "known_error": "In our tests of r²SCAN on insulators without moments, the highest optical frequency at Γ, without any longitudinal shift, was typically 1.3% from the measured one (91 crystals) and the entropy at 298 K 1.2% (62), with nine in ten within about 6 and 4%, but one soft polar mode was 30% too low."}, "notes": ["The force constants are from frozen waves at 6 distinct wavevectors, on a superlattice that is at least 11 Å across.", "The LO–TO splitting is from Born charges and ε∞ found by perturbation theory with r²SCAN.", "The optical frequencies at Γ are without the shift of the longitudinal modes.", "The sums over the modes are given whether or not the crystal survives to each temperature, and leave out anharmonicity and thermal expansion.", "An instability between the calculated wavevectors could be missed, as could a weak one to a uniform strain.", "The Debye temperature is that of a Debye spectrum with the same mean frequency, and can lie far from the usual one, which rests on the sound waves.", "The dispersion's lines are in the reciprocal axes of the conventional cell, and run from Γ up to the wave that doubles the primitive cell. A point with * is interpolated, which is least sure for the lowest branches, and can make a real mode imaginary. At ζ = 0 the longitudinal modes have their shift for that direction.", "Wavevectors q are in the reciprocal axes of the conventional cell. After ≡ comes the shortest equivalent one.", "The remaining notes are on the crystal's structure and ground state.", "The gap in r²SCAN is typically 20 to 30% too narrow, by our tests."], "structure": {"cell": {"a": 6.071, "b": 10.126, "c": 12.654, "beta": 91.32}, "sites": [["Li", "4i", 0.0936, 0, 0.4177], ["Li", "8j", 0.1299, 0.1829, 0.1818], ["Sr", "4g", 0, 0.3193, 0], ["Sr", "4h", 0, 0.3338, 0.5], ["Sr", "4i", 0.4469, 0, 0.243], ["Ga", "4i", 0.1081, 0, 0.9115], ["Ga", "8j", 0.1515, 0.1626, 0.6879], ["N", "4i", 0.2181, 0, 0.066], ["N", "4i", 0.2486, 0, 0.6096], ["N", "8j", 0.1733, 0.178, 0.3502], ["N", "8j", 0.2027, 0.1593, 0.8429]], "relaxed_in": "r²SCAN", "starting_structure": "a measured one from the Crystallography Open Database"}, "values": {"has_imaginary_modes": false, "highest_frequency_cm-1": 742, "optical_frequencies_at_gamma_cm-1": [71, 80, 80, 81, 84, 94, 94, 106, 118, 119, 122, 125, 129, 142, 142, 148, 155, 156, 160, 161, 162, 163, 181, 186, 188, 197, 200, 204, 214, 222, 235, 245, 247, 269, 272, 276, 307, 312, 318, 322, 337, 341, 344, 359, 360, 362, 377, 387, 390, 393, 395, 398, 402, 406, 410, 416, 445, 449, 460, 463, 463, 472, 480, 484, 485, 487, 490, 494, 507, 512, 512, 516, 531, 534, 536, 538, 554, 566, 574, 579, 600, 614, 616, 680, 680, 712, 730], "highest_longitudinal_frequency_at_gamma_cm-1": 737, "frequencies_at_zone_boundary_cm-1": {"q = (0, 0, 1/2)": [43, 43, 46, 50, 73, 79, 83, 84, 94, 97, 103, 110, 116, 123, 123, 131, 138, 144, 148, 150, 154, 156, 157, 165, 181, 184, 188, 191, 199, 199, 208, 218, 218, 235, 246, 248, 261, 276, 287, 310, 313, 317, 318, 337, 345, 350, 358, 360, 375, 386, 391, 394, 395, 398, 398, 405, 407, 413, 444, 447, 458, 460, 465, 472, 473, 480, 487, 487, 488, 495, 504, 506, 512, 512, 531, 533, 536, 538, 540, 553, 570, 579, 599, 602, 614, 617, 680, 680, 730, 733], "q = (1/2, 1/2, 0)": [63, 70, 80, 84, 86, 91, 98, 99, 109, 118, 120, 121, 123, 127, 131, 134, 141, 148, 149, 156, 158, 159, 164, 171, 174, 184, 184, 186, 189, 198, 199, 216, 217, 226, 235, 244, 253, 258, 273, 311, 312, 316, 329, 333, 343, 345, 355, 357, 364, 375, 382, 383, 392, 397, 409, 412, 418, 424, 425, 426, 442, 442, 448, 451, 469, 469, 482, 487, 493, 494, 502, 506, 513, 518, 524, 525, 535, 543, 557, 558, 577, 584, 607, 608, 632, 637, 693, 693, 712, 728], "q = (1/2, 1/2, 1/2)": [66, 69, 83, 86, 87, 93, 96, 99, 107, 115, 117, 119, 121, 125, 133, 141, 143, 143, 151, 154, 158, 164, 164, 172, 174, 177, 184, 188, 191, 194, 199, 214, 222, 226, 237, 242, 250, 259, 273, 312, 313, 318, 323, 334, 344, 348, 349, 359, 371, 379, 379, 382, 387, 400, 403, 411, 420, 423, 429, 429, 437, 447, 448, 449, 468, 469, 476, 481, 499, 502, 506, 508, 508, 513, 518, 528, 535, 551, 554, 556, 574, 585, 604, 611, 633, 636, 692, 694, 712, 728], "q = (1, 0, 1/2) ≡ (0, 1, 1/2)": [67, 73, 80, 81, 89, 92, 94, 100, 101, 118, 121, 125, 134, 134, 138, 138, 148, 149, 151, 152, 154, 154, 160, 170, 171, 172, 186, 194, 199, 203, 214, 216, 222, 235, 239, 246, 249, 261, 275, 288, 297, 325, 329, 331, 337, 340, 351, 357, 371, 378, 381, 381, 396, 399, 402, 417, 419, 421, 427, 427, 441, 447, 456, 458, 458, 469, 474, 478, 487, 493, 493, 514, 521, 528, 529, 531, 536, 537, 543, 552, 555, 564, 578, 604, 633, 646, 701, 706, 717, 741], "q = (1, 0, 0) ≡ (0, 1, 0)": [69, 71, 75, 78, 93, 97, 102, 104, 108, 109, 111, 126, 128, 134, 139, 143, 143, 145, 146, 151, 156, 161, 164, 172, 172, 177, 179, 193, 202, 203, 215, 222, 223, 228, 234, 249, 249, 261, 273, 284, 301, 326, 328, 333, 340, 342, 348, 354, 366, 377, 381, 388, 395, 399, 409, 410, 416, 421, 430, 431, 444, 444, 454, 458, 464, 465, 467, 485, 488, 494, 495, 513, 524, 524, 526, 531, 536, 536, 547, 551, 557, 565, 576, 604, 633, 645, 701, 707, 717, 742]}, "dispersion_cm-1": {"(ζ, 0, 0)": {"ζ = 0": [0, 0, 0, 71, 80, 80, 81, 84, 94, 95, 106, 118, 119, 125, 128, 129, 142, 142, 150, 156, 157, 161, 162, 163, 165, 181, 186, 189, 197, 200, 214, 214, 222, 235, 246, 247, 272, 272, 276, 307, 312, 318, 333, 337, 344, 347, 359, 360, 367, 377, 390, 393, 395, 398, 402, 406, 410, 414, 420, 445, 449, 460, 463, 469, 472, 480, 484, 485, 487, 492, 507, 512, 512, 516, 531, 533, 536, 538, 541, 554, 568, 579, 600, 614, 616, 646, 680, 680, 719, 730], "ζ = 1/2*": [64, 71, 79, 80, 85, 91, 94, 111, 113, 113, 119, 124, 124, 129, 129, 139, 140, 146, 148, 150, 157, 160, 162, 171, 174, 185, 186, 188, 193, 196, 199, 212, 214, 222, 238, 241, 256, 260, 274, 306, 313, 317, 321, 340, 342, 348, 353, 359, 365, 374, 381, 383, 392, 403, 405, 410, 410, 428, 428, 434, 441, 443, 450, 455, 465, 466, 478, 484, 494, 494, 502, 505, 512, 518, 519, 531, 537, 544, 556, 556, 570, 593, 606, 614, 625, 640, 690, 691, 714, 728], "ζ = 1": [69, 71, 75, 78, 93, 97, 102, 104, 108, 109, 111, 126, 128, 134, 139, 143, 143, 145, 146, 151, 156, 161, 164, 172, 172, 177, 179, 193, 202, 203, 215, 222, 223, 228, 234, 249, 249, 261, 273, 284, 301, 326, 328, 333, 340, 342, 348, 354, 366, 377, 381, 388, 395, 399, 409, 410, 416, 421, 430, 431, 444, 444, 454, 458, 464, 465, 467, 485, 488, 494, 495, 513, 524, 524, 526, 531, 536, 536, 547, 551, 557, 565, 576, 604, 633, 645, 701, 707, 717, 742]}, "(0, ζ, 0)": {"ζ = 0": [0, 0, 0, 71, 80, 81, 84, 94, 94, 98, 106, 119, 122, 125, 129, 135, 142, 142, 148, 155, 156, 160, 161, 162, 169, 181, 186, 188, 197, 202, 204, 215, 222, 235, 245, 247, 269, 272, 283, 307, 312, 322, 334, 337, 341, 344, 360, 362, 367, 377, 387, 390, 393, 395, 402, 406, 407, 416, 429, 445, 449, 460, 463, 463, 472, 484, 485, 487, 490, 493, 494, 507, 512, 516, 531, 534, 536, 538, 554, 566, 570, 574, 579, 600, 614, 627, 680, 712, 723, 730], "ζ = 1/2*": [51, 59, 75, 75, 83, 86, 87, 92, 100, 106, 117, 122, 125, 131, 133, 133, 144, 146, 146, 151, 154, 156, 158, 165, 172, 184, 188, 192, 195, 200, 211, 216, 228, 234, 244, 249, 252, 261, 277, 297, 310, 328, 332, 336, 339, 341, 346, 366, 368, 376, 380, 390, 396, 398, 406, 409, 415, 415, 430, 434, 435, 458, 462, 463, 467, 477, 479, 484, 488, 491, 498, 508, 512, 522, 524, 527, 536, 541, 551, 558, 562, 572, 575, 600, 626, 639, 699, 710, 714, 737], "ζ = 1": [69, 71, 75, 78, 93, 97, 102, 104, 108, 109, 111, 126, 128, 134, 139, 143, 143, 145, 146, 151, 156, 161, 164, 172, 172, 177, 179, 193, 202, 203, 215, 222, 223, 228, 234, 249, 249, 261, 273, 284, 301, 326, 328, 333, 340, 342, 348, 354, 366, 377, 381, 388, 395, 399, 409, 410, 416, 421, 430, 431, 444, 444, 454, 458, 464, 465, 467, 485, 488, 494, 495, 513, 524, 524, 526, 531, 536, 536, 547, 551, 557, 565, 576, 604, 633, 645, 701, 707, 717, 742]}, "(0, 0, ζ)": {"ζ = 0": [0, 0, 0, 71, 80, 80, 81, 84, 94, 98, 106, 118, 119, 125, 126, 129, 142, 142, 148, 156, 158, 161, 162, 163, 163, 181, 186, 188, 197, 200, 206, 214, 222, 235, 246, 247, 272, 276, 277, 307, 312, 318, 323, 337, 344, 351, 359, 360, 377, 384, 390, 392, 395, 398, 402, 406, 406, 410, 445, 449, 459, 460, 463, 472, 475, 480, 484, 487, 488, 490, 507, 512, 512, 516, 531, 531, 536, 537, 538, 554, 570, 579, 600, 601, 614, 616, 680, 680, 730, 733], "ζ = 1/4*": [23, 24, 39, 62, 67, 80, 83, 91, 97, 98, 105, 114, 117, 121, 126, 130, 142, 143, 145, 150, 156, 157, 159, 164, 181, 181, 186, 190, 193, 204, 205, 215, 221, 235, 246, 247, 266, 276, 283, 308, 312, 318, 321, 337, 344, 350, 358, 360, 376, 385, 390, 393, 395, 398, 400, 403, 409, 411, 445, 448, 459, 460, 464, 472, 474, 480, 486, 487, 489, 490, 507, 511, 512, 512, 531, 532, 536, 538, 538, 554, 570, 579, 599, 601, 614, 617, 679, 680, 730, 733], "ζ = 1/2": [43, 43, 46, 50, 73, 79, 83, 84, 94, 97, 103, 110, 116, 123, 123, 131, 138, 144, 148, 150, 154, 156, 157, 165, 181, 184, 188, 191, 199, 199, 208, 218, 218, 235, 246, 248, 261, 276, 287, 310, 313, 317, 318, 337, 345, 350, 358, 360, 375, 386, 391, 394, 395, 398, 398, 405, 407, 413, 444, 447, 458, 460, 465, 472, 473, 480, 487, 487, 488, 495, 504, 506, 512, 512, 531, 533, 536, 538, 540, 553, 570, 579, 599, 602, 614, 617, 680, 680, 730, 733]}}, "density_of_states": {"bin_width_cm-1": 40, "percent_of_modes": [0, 3, 9, 12, 9, 6, 5, 3, 7, 7, 8, 7, 8, 7, 3, 3, 0, 3, 1]}, "mean_frequency_cm-1": 337, "mean_frequency_by_element_cm-1": {"Li": 444, "Sr": 131, "Ga": 224, "N": 443}, "debye_temperature_of_the_mean_frequency_K": 647, "widest_gap_cm-1": 27, "branch_groups": [{"branches": 86, "range_cm-1": [0, 652], "kinetic_energy_percent": {"N": 38, "Sr": 21, "Ga": 21, "Li": 20}}, {"branches": 4, "range_cm-1": [679, 742], "kinetic_energy_percent": {"N": 77, "Li": 19}}], "zero_point_energy_meV_per_atom": 62.7, "vibrational_free_energy_meV_per_atom": {"50 K": 63, "100 K": 61, "200 K": 51, "298 K": 34, "600 K": -56, "1000 K": -232}, "vibrational_entropy_J_per_K_mol_atoms": {"50 K": 1.4, "100 K": 5.3, "200 K": 13.5, "298 K": 20.5, "600 K": 35.7, "1000 K": 47.9}, "isochoric_heat_capacity_J_per_K_mol_atoms": {"50 K": 3.2, "100 K": 8.3, "200 K": 15.6, "298 K": 19.5, "600 K": 23.3, "1000 K": 24.3}, "isochoric_specific_heat_at_298_K_J_per_g_K": 0.508, "mean_on_site_force_constant_N_per_m": {"Li": 87, "Sr": 109, "Ga": 263, "N": 180}, "rms_displacement_along_one_axis_at_298_K_Å": {"Li": 0.107, "Sr": 0.089, "Ga": 0.067, "N": 0.08}, "rms_displacement_along_one_axis_at_0_K_Å": {"Li": 0.079, "Sr": 0.042, "Ga": 0.037, "N": 0.057}, "rms_displacement_by_axis_at_298_K_Å": {"Li": {"a": 0.097, "b": 0.106, "c": 0.118}, "Sr": {"a": 0.084, "b": 0.099, "c": 0.081}, "Ga": {"a": 0.068, "b": 0.067, "c": 0.068}, "N": {"a": 0.077, "b": 0.083, "c": 0.079}}}, "ground_state": {"method": "r²SCAN", "program": "dft", "energy_above_hull_meV_per_atom": 0, "magnetic_order": "none"}, "notes_on_the_results": {"notes": ["The zone's boundary is listed only where a wave doubles the cell. The softest mode there has 53% of its kinetic energy on Sr, 32% on Ga and 11% on N, and moves the atoms mostly along b. Sr moves furthest."]}, "run_times": {"this_property": ["r²SCAN single point, 220 runs: from 20 s (30 atoms, 64 k-points) to 1.8 min (60 atoms, 32 k-points) on 16 vCPUs (Intel Xeon), summing to 2.9 h.", "r²SCAN DFPT permittivity and Born charges with their ground state (30 atoms, 42 k-points, further k-points of its own for the field's response): 37 s on 16 vCPUs (AMD EPYC).", "phonopy, phonon spectrum and thermal properties from given force constants (30 atoms): 9 s on 4 vCPUs (AMD EPYC).", "phonopy, phonon density of states from given force constants (30 atoms): 4 s on 4 vCPUs (AMD EPYC).", "phonopy, phonon dispersion from given force constants (30 atoms): 2 s on 4 vCPUs (AMD EPYC).", "Together these used 46 vCPU-hours."]}}